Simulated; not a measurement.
{"formula": "Rb2CrSe3", "space_group": "Cmcm", "property": "electric field gradients and quadrupole couplings", "method": {"name": "r²SCAN+rVV10", "program": "dft", "known_error": "In our tests on 74 crystals, none a known magnet or with a U, 83 quadrupole couplings lay typically 10% from the measured ones, but small ones can be far off, and in four salts with nearly degenerate d orbitals Fe's Mössbauer splittings were mostly 1.6 to 3 times too large."}, "notes": ["The gradients are for atoms at rest. Vzz is the tensor's principal value of largest size. A coupling is the size of eQVzz/h, for the isotope's tabulated quadrupole moment Q (Stone, IAEA, INDC(NDS)-0833, 2021). A site's number counts its element's sites in the structure's order.", "The gradients are those of the magnetic state, whose order, uneven filling of the orbitals or slight distortion can give a site a gradient or an asymmetry that the structure's symmetry forbids. Where it makes a site's atoms differ, the largest is given. An NQR line leaves out the hyperfine field of that order, which would split it.", "The remaining notes are on the crystal's structure and ground state.", "Without a U, r²SCAN+rVV10 can turn an insulating sulfide or selenide with moments into a metal, as r²SCAN did GaV₄S₈ in our tests, though most such metals had no gap in HSE06 either.", "r²SCAN+rVV10 can give a metal moments that are too large, or that the real one lacks, and can choose the wrong order."], "caution": "Some of these results are doubtful; see the notes after them.", "structure": {"cell": {"a": 12.119, "b": 9.065, "c": 6.605}, "sites": [["Rb", "8g", 0.1514, 0.1659, 0.25], ["Cr", "4c", 0, 0.5791, 0.25], ["Se", "4c", 0, 0.8354, 0.25], ["Se", "8e", 0.3631, 0, 0]], "relaxed_in": "r²SCAN+rVV10", "starting_structure": "a calculated one from the Alexandria database"}, "values": {"sites": {"Rb": {"Vzz_1e21_V_per_m2": 4.04, "asymmetry": 0.63, "Vzz_axis": "towards a neighbouring Rb", "isotope": "87Rb", "quadrupole_coupling_size_MHz": 13.0, "highest_NQR_line_MHz": 6.94}, "Cr": {"Vzz_1e21_V_per_m2": 5.35, "asymmetry": 0.09, "isotope": "53Cr", "quadrupole_coupling_size_MHz": 19.4, "highest_NQR_line_MHz": 9.71}, "Se1": {"Vzz_1e21_V_per_m2": 10.1, "asymmetry": 0.63}, "Se2": {"Vzz_1e21_V_per_m2": 10.6, "asymmetry": 0.98}}}, "ground_state": {"method": "r²SCAN+rVV10", "program": "dft", "energy_above_hull_meV_per_atom": 76, "magnetic_order": "ferromagnetic"}, "notes_on_the_results": {"notes": ["At Cr, Se1 and Se2, a coarser mesh of k-points may change the gradient by up to a quarter, or by 0.04 × 10²¹ V/m² where it is small.", "Where the asymmetry is near 1, Vzz's sign and axis say little.", "The remaining notes are on the crystal's structure and ground state.", "Another structure of this formula, one from Alexandria in space group C2/c, lies 13 meV per atom below the crystal."]}, "run_times": {"this_property": ["r²SCAN+rVV10 single point with electric field gradients, 2 runs (12 atoms, spin-polarised): 46 s (240 k-points) and 81 s (490 k-points) on 16 vCPUs (Intel Xeon)."]}}